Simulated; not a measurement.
{"formula": "CaIr2In3", "space_group": "Cmcm", "property": "plasma frequency and Fermi velocity", "method": {"name": "r²SCAN", "program": "The DFT code and BoltzTraP2 26.3.1", "known_error": "In our tests on 28 metals, its plasma frequencies missed the measured ones by 13% in the median and were mostly too high, most of all in the magnets Fe and FeSn, at 1.7 and 2.6 times the measured."}, "notes": ["BoltzTraP2 interpolated the bands from 7157 irreducible k-points. The sums over the Fermi surface are at 300 K, without spin–orbit coupling. The plasma frequency is Drude's, unscreened. All electrons are taken to have one mean free path λ, which isn't calculated. Correlations that make electrons heavier are left out."], "values": {"plasma_frequency_eV": 3.63, "rms_fermi_velocity_1e5_m_per_s": 4.61, "resistivity_times_mean_free_path_1e-16_ohm_m2": 19.7, "lowest_plasma_frequency_eV": 3.16, "highest_plasma_frequency_eV": 4.04, "resistivity_times_mean_free_path_along_best_axis_1e-16_ohm_m2": 16.5, "resistivity_times_mean_free_path_along_worst_axis_1e-16_ohm_m2": 24.2}, "structure": {"cell": {"a": 9.708, "b": 8.84, "c": 5.909}, "sites": [["Ca", "4c", 0, 0.0991, 0.25], ["Ir", "8e", 0.2691, 0, 0], ["In", "4c", 0, 0.466, 0.25], ["In", "8g", 0.1757, 0.7635, 0.25]], "relaxed_in": "r²SCAN", "starting_structure": "a calculated one from the Alexandria database"}, "ground_state": {"method": "r²SCAN", "program": "dft", "energy_above_hull_meV_per_atom": 51, "magnetic_order": "none"}, "notes_on_the_results": {"notes": ["The plasma frequency is 4.04 eV along b, 3.62 along a and 3.16 along c, with a root mean square of 3.63. On their own k-mesh, these sums have 0.50 states per eV and atom at the Fermi level.", "The resistivity times λ is 16.5 × 10⁻¹⁶ Ω m² along b, 19.9 along a and 24.2 along c, with a harmonic mean of 19.7."]}, "run_times": {"this_property": ["r²SCAN single point with band energies, 16 runs (12 atoms, 180 k-points): from 16 s (bands at 58 k-points) to 57 s (bands at 1,431 k-points) on 16 vCPUs (AMD EPYC), summing to 8.8 min.", "BoltzTraP2, band interpolation and Boltzmann transport, 5 runs (12 atoms, 6 bands): from 4 s (58 irreducible k-points) to 37 s (2,532 irreducible k-points) on 4 vCPUs (Intel Xeon), summing to 58 s.", "BoltzTraP2, band interpolation and Boltzmann transport (12 atoms, 6 bands, 7,157 irreducible k-points): 2.7 min on 32 vCPUs (Intel Xeon).", "Together these used 3.8 vCPU-hours."]}}